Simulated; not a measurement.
{"formula": "InSnBi", "space_group": "I4mm", "property": "relaxed structure and formation energy", "method": {"name": "r²SCAN+rVV10", "program": "dft"}, "notes": ["A learned potential took the relaxation's first steps, and DFT finished it. No distortion of lower symmetry was looked for, except any that an order of spins or orbitals brings, so the crystal may be unstable against one.", "The values with spin–orbit coupling rest on a further run, with no atom moved. All the others leave it out.", "The hull is built from a list of measured and predicted phases of these elements, in the same method. Most of those were relaxed by a learned potential and then loosely by DFT, which in a few left the potential's cell as it was.", "Without spin–orbit coupling, which lowers free atoms of Tl, Pb, Bi and Po, the cohesive energy is too high.", "The states at the Fermi level are averaged over about 0.1 eV.", "The formation energy is relative to fcc In, grey Sn and rhombohedral Bi.", "Our list of phases has no other structure of this formula, so none was compared."], "structure": {"cell": {"a": 3.579, "c": 13.09}, "sites": [["In", "2a", 0, 0, 0], ["Sn", "2a", 0, 0, 0.344], ["Bi", "2a", 0, 0, 0.6727]], "relaxed_in": "r²SCAN+rVV10", "before_relaxation": {"source": "a calculated one from the Alexandria database", "space_group": "I4mm", "cell": {"a": 3.687, "c": 12.784}, "sites": [["In", "2a", 0, 0, 0], ["Sn", "2a", 0, 0, 0.3423], ["Bi", "2a", 0, 0, 0.6736]]}}, "values": {"formation_energy_eV_per_atom": 0.128, "energy_above_hull_meV_per_atom": 154, "cohesive_energy_eV_per_atom": 2.76, "band_gap_eV": 0.0, "states_at_fermi_level_per_eV_per_atom": 0.51, "unenhanced_sommerfeld_coefficient_mJ_per_K2_per_mol_of_atoms": 1.19, "density_g_per_cm3": 8.77, "volume_Å3_per_atom": 27.94, "magnetic_order": "none", "formation_energy_with_spin_orbit_eV_per_atom": 0.129, "band_gap_with_spin_orbit_eV": 0.0, "states_at_fermi_level_with_spin_orbit_per_eV_per_atom": 0.54, "dimensions_of_bonding": 3, "is_polar": true, "nearest_neighbours_Å": {"In–Sn": 3.25, "Sn–Bi": 3.38}, "neighbours": {"In": "4 Sn at 3.25 Å, 4 Bi at 3.39 Å and 4 In at 3.58 Å [cuboctahedron]", "Sn": "4 In at 3.25 Å, 4 Bi at 3.38 Å and 4 Sn at 3.58 Å [cuboctahedron]", "Bi": "4 Sn at 3.38 Å, 4 In at 3.39 Å and 4 Bi at 3.58 Å [cuboctahedron]"}, "lowest_mixture_of_other_formulas": [{"formula": "InBi", "space_group": "F-43m", "share_of_atoms": 0.667, "formation_energy_eV_per_atom": -0.04, "structure_is_from": "the Materials Project"}, {"formula": "Sn", "share_of_atoms": 0.333}], "energy_above_that_mixture_meV_per_atom": 154}, "notes_on_the_results": {"notes": ["The InBi in the mixture lies 13 meV per atom below a measured form, which is in space group P4/nmm (COD 9008957).", "No lower state came from starting with parallel or opposed spins."], "on_the_method": {"known_error": "On compounds with a large volume per atom in our tests, it missed measured formation enthalpies by 0.06 eV per atom and volumes by 1.7% on average. Its competing phases and elements may have used any of our builds. Put on one zero, their energies agreed within 0.13 meV per atom in nine of ten, but about one magnetic run in fifty ended in another state."}}, "run_times": {"relaxation_and_ground_state": ["The learned potential PET-MAD, first guess at the structure, which DFT may not use (3 atoms): 16 s on 4 vCPUs (Intel Xeon).", "r²SCAN+rVV10 single point, 8 runs: from 6 s (3 atoms, 576 k-points, light settings) to 18 s (6 atoms, 196 k-points, spin-polarised, light settings) on 4 vCPUs, summing to 90 s.", "r²SCAN+rVV10 single point (6 atoms, 288 k-points, spin-polarised, light settings): 9 s on 16 vCPUs (AMD EPYC).", "r²SCAN+rVV10 relaxation (3 atoms, 512 k-points, 9 steps): 24 s on 4 vCPUs (Intel Xeon).", "r²SCAN+rVV10 relaxation (3 atoms, 2,700 k-points, 7 steps): 14 s on 16 vCPUs (AMD EPYC).", "r²SCAN+rVV10 single point with band energies (3 atoms, 512 k-points, bands at 255 k-points): 22 s on 4 vCPUs (Intel Xeon).", "r²SCAN+rVV10 single point with density of states (3 atoms, 1,728 k-points): 27 s on 4 vCPUs (Intel Xeon).", "r²SCAN+rVV10+SOC single point with density of states (3 atoms, 1,728 k-points): 16 s on 16 vCPUs (AMD EPYC).", "Together these used 22 vCPU-minutes."]}}